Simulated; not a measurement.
{"step": "SiBr2N(CH3)2* → SiBrN(CH3)2* + Br*", "face": "Mo₃Si(110)", "about": "Part of a network of reactions for the thermal atomic layer deposition of Mo3Si on itself. The slab was cut from the crystal at rev-vdW-DF2's lattice (a = 4.891 Å), and is 6.7 Å thick, with its lowest 44% of atoms held and Si outermost. In rev-vdW-DF2 it had the lowest surface energy of 15 endings of 5 low-index faces that aren't polar, each in its smallest cell, at chemical potentials midway between those of the film's equilibria with its two neighbouring solids. In rev-vdW-DF2's tests of this slab with Cl, CO and an adatom, a finer k-mesh than the energies' moved an energy of adsorption by up to 0.008 eV (0.5%), a wider cell (where the site was the same) by 0.005 eV (0.3%), and more held layers by 0.05 eV (3.1%), where the percentages are of those energies' mean size.", "method": "Plane-wave PAW DFT in our DFT code. rev-vdW-DF2 made the structures and vibrations, from starts that learned potentials proposed, and r²SCAN+rVV10, optB88-vdW and RPBE are single points on those structures. optB88-vdW is close kin to rev-vdW-DF2, so their agreement shows little, and RPBE has no dispersion, so it binds large fragments too weakly. A star marks what is adsorbed. Each fragment is alone in its cell on a clean face, where a film that grows is crowded and rough. Energies are electronic, with no zero-point energy unless they say so. The slab is Mo48Si24, with its lowest 32 atoms held, in a cell of 1.35 nm² by 25 Å, with a dipole correction. Its k-mesh is 2×2 shifted for structures and 3×3 shifted for energies, which are extrapolated from a Gaussian smearing of 0.2 eV. Each energy had a search for lower electronic states. rev-vdW-DF2's also tested for a magnet, and the other methods have spin only where it found one. Wavenumbers are with the slab held still, so by the reduced mass the stretch of a bond to one of its atoms is too low, by up to about half where that atom is much the lighter. Reactants and products are each at their lowest found, and apart, from runs that aren't among those timed here. Atoms count as bonded within 1.22 times the sum of their covalent radii plus 0.1 Å, and hollows of different stacking aren't told apart.", "search": "The learned potential PET-MAD began 18 scans and 40 guesses with the bonds half made, and refined the lowest, which it also tried at 24 other places. Another learned potential climbed from 32 copies of the lowest tops. DFT tried 5 of the lowest paths, and a lower one may exist. Moves between sites and conformers are taken to be faster than the step. One calculator jumped between all these structures, which is the likely cause of any warning on its trajectory's energy.", "known_errors": ["Against 15 barriers of small molecules on Ru, Rh, Ir and NiAl, derived from measurements (three are those of functionals that match molecular beams, one of them RPBE), the mean absolute error was 0.41 eV (46% of the mean size) in rev-vdW-DF2, 0.50 (55%) in r²SCAN+rVV10, 0.35 (39%) in optB88-vdW and 0.16 (18%) in RPBE. On average rev-vdW-DF2 put the 7 from the gas 0.56 eV (77%) too low, the 5 splittings on the surface 0.29 eV (31%) too low and the 3 recombinations 0.28 eV (22%) too high. In rev-vdW-DF2, 29 differences between them of over 0.2 eV (0.87 on average) were 58% off, and 86% had the right sign. So rev-vdW-DF2 missed our pass mark (0.2 eV and 25%, with differences under 50% off and 85% right in sign). RPBE met it. Trends between faces are barely tested. No measured case had a halogen, a precursor or a large ligand, or was on Mo or a silicide.", "A random 162 steps were searched again on PET-MAD alone, about three times as hard and from another seed. In rev-vdW-DF2 its top was over 0.1 eV lower (about 14% of a typical barrier) in 24, and that much higher in 11. Only 10 of the lower ones were converged saddles that lead to the products, and those were at most 0.5 eV lower.", "As a test of the program alone, VASP made r²SCAN+rVV10 single points on the same structures for 1099 steps of smaller fragments without spin. Its barriers differed from our DFT code's by a mean 0.004 eV (0.6% of their mean size), and by at most 0.03."], "outcome": "In DFT a rough band between a minimum of the reactants and one of the products showed no saddle above both, so the top is the highest minimum on it.", "top_above_the_reactants_eV": {"rev-vdW-DF2": 0.23, "r²SCAN+rVV10": 0.27, "optB88-vdW": 0.22, "RPBE": 0.05, "range": "0.22 eV, 114% of their mean size (0.05 eV without RPBE)"}, "reaction_energy_eV": {"rev-vdW-DF2": -0.1, "r²SCAN+rVV10": -0.09, "optB88-vdW": -0.1, "RPBE": -0.15, "range": "0.06 eV, 55% of their mean size (0.01 eV without RPBE)", "signs": "agree"}, "rates": {"about": "By transition-state theory, at kT/h over the highest in free energy of the top and the two sides, with no tunnelling, diffusion or count of equivalent paths. Where two fragments meet, a constant is per site, and is to be multiplied by both coverages. The adsorbate's atoms vibrate harmonically on a rigid slab, with imaginary modes and those under 50 cm⁻¹ raised to that, which understates the entropy of what is loosely bound.", "°C": [200, 300, 400], "forward": {"rev-vdW-DF2_zero_point_change_to_the_top_eV": -0.03, "rev-vdW-DF2_prefactor_over_the_top_at_300_°C_per_s": "5.7e+14", "log10_rate_constant_per_s": {"rev-vdW-DF2": [12.5, 13.0, 13.1], "r²SCAN+rVV10": [12.0, 12.6, 13.1], "optB88-vdW": [12.6, 13.1, 13.1], "RPBE": [13.0, 13.1, 13.1], "range": [1.0, 0.5, 0.0], "range_without_RPBE": [0.6, 0.5, 0.0]}}, "backward": {"rev-vdW-DF2_zero_point_change_to_the_top_eV": -0.02, "rev-vdW-DF2_prefactor_over_the_top_at_300_°C_per_s": "2.3e+14", "log10_rate_constant_per_s": {"rev-vdW-DF2": [11.0, 11.7, 12.0], "r²SCAN+rVV10": [10.6, 11.4, 11.9], "optB88-vdW": [11.1, 11.7, 11.9], "RPBE": [11.0, 11.3, 11.6], "range": [0.5, 0.4, 0.4], "range_without_RPBE": [0.5, 0.3, 0.1]}}}, "in_rev-vdW-DF2": {"apart": {"SiBr2N(CH3)2*": "N to 1 Si; Si to 1 Mo and 1 Si; Br to 1 Mo", "Br*": "Br to 1 Mo and 1 Si", "SiBrN(CH3)2*": "N to 1 Mo; Si to 2 Mo and 1 Si"}, "along_the_path": {"before": {"eV_against_the_top_on_the_structures_mesh": -0.08, "parting_Si10–Br11_Å": 2.54, "bonded": "Si to 1 Mo; Br to 1 Mo (×2)"}, "top": {"eV_against_the_top_on_the_structures_mesh": 0.0, "parting_Si10–Br11_Å": 3.45, "bonded": "Si to 1 Mo and 1 Si; Br to 1 Mo and 1 Si; Br to 1 Mo"}, "after": {"eV_against_the_top_on_the_structures_mesh": 0.0, "parting_Si10–Br11_Å": 3.45, "bonded": "Si to 1 Mo and 1 Si; Br to 1 Mo and 1 Si; Br to 1 Mo"}}, "at_the_top": {"bonds_to_the_slab_Å": {"Si10–Mo(s)": [2.42], "Si10–Si(s)": [2.62], "Br11–Si(s)": [2.63], "Br11–Mo(s)": [2.77], "Br12–Mo(s)": [2.83]}, "own_bonds_Å": {"C1–N5": 1.45, "N5–C6": 1.46, "N5–Si10": 1.71, "Si10–Br12": 2.36}, "bader_charge_e": -0.49, "bader_charges_e": {"C1": 0.36, "N5": -1.45, "C6": 0.32, "Si10": 1.31, "Br11": -0.52, "Br12": -0.6}, "work_function_eV": {"clean": 4.7, "with_it": 4.24}, "d_band_centre_of_the_bonded_atoms_when_clean_eV": -0.28, "largest_move_of_a_slab_atom_Å": 0.13, "wavenumbers_cm-1": "20 37 50 63 64 70 102 115 124 131 173 195 215 255 284 371 413 672 967 1050 1074 1122 1150 1272 1395 1419 1421 1435 1442 1465 2898 2906 2946 2954 2994 3048", "structure_Å": "C1 0.00 0.00 4.55; H2 0.72 -0.38 5.29; H3 0.05 1.09 4.55; H4 -1.01 -0.30 4.86; N5 0.30 -0.54 3.23; C6 0.25 -2.00 3.18; H7 0.49 -2.36 2.17; H8 -0.76 -2.36 3.44; H9 0.97 -2.44 3.89; Si10 0.69 0.26 1.77; Br11 4.08 0.84 2.04; Br12 0.52 2.55 2.35; Mo(s) 1.20 -0.36 -0.51; Si(s) -1.23 0.48 0.00; Mo(s) 4.39 -0.14 -0.53; Si(s) 2.77 1.78 -0.04; Mo(s) 0.38 2.67 -0.48"}}, "notes": ["Another path has a saddle in rev-vdW-DF2, at +0.14 eV from this top."], "run_times": ["a search for a fragment's poses with the learned potential PET-MAD (84 atoms): 596 s on 16 vCPUs (AMD EPYC).", "a search for a step's saddles with the learned potential PET-MAD (84 atoms): 579 s on 16 vCPUs (AMD EPYC).", "rev-vdW-DF2 search for a saddle and its ends in our DFT code, with the learned potential PET-MAD choosing the steps, 2 runs (84 atoms): 353 to 1,211 s each on 16 vCPUs (AMD EPYC).", "rev-vdW-DF2 relaxation of a slab in our DFT code (72 atoms): 31 s on 16 vCPUs (AMD EPYC).", "rev-vdW-DF2 single point on a slab in our DFT code, with a search for lower electronic states, 3 runs (72 to 84 atoms): 15 to 268 s each on 16 vCPUs (AMD EPYC).", "r²SCAN+rVV10 single point on a slab in our DFT code, with a search for lower electronic states, 2 runs (72 to 84 atoms): 108 to 194 s each on 16 vCPUs (AMD EPYC).", "optB88-vdW single point on a slab in our DFT code, with a search for lower electronic states, 2 runs (72 to 84 atoms): 43 to 55 s each on 16 vCPUs (AMD EPYC).", "RPBE single point on a slab in our DFT code, with a search for lower electronic states, 2 runs (72 to 84 atoms): 35 to 100 s each on 16 vCPUs (AMD EPYC, Intel Xeon).", "searches for saddles and their ends with a learned potential, and not DFT (84 atoms): 24 s on one shared H100.", "rev-vdW-DF2 force constants of an adsorbate by finite differences in our DFT code, 2 runs (84 atoms): 695 to 1,034 s each on 16 vCPUs (AMD EPYC, Intel Xeon)."]}